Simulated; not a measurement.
{"formula": "Rb3Y3NpO8", "space_group": "R-3m", "property": "band gap", "method": {"name": "HSE06, without phonons or spin–orbit coupling", "program": "dft", "known_error": "We have no test on such magnets, and in our tests on four magnetic dioxides of actinides HSE06 missed the measured gap by 0.3 eV on average."}, "notes": ["Spin–orbit coupling, which is left out, splits a partly filled f shell, and may change this gap markedly.", "The remaining notes are on the crystal's structure and ground state.", "A partly filled 5f shell has several states in r²SCAN, and a calculation can end in one that is up to 0.1 eV per atom above the lowest, with another gap and another ranking of the magnetic orders.", "The ground state's moments on neptunium are the spins alone, without the orbital moments that spin–orbit coupling brings. The real moments on neptunium, and their order, may be quite different, or they may vanish.", "r²SCAN puts the filled 5f levels of neptunium too high and the empty ones too low, so the real gap may be much wider than r²SCAN's, as it was by 1.5 to 2 eV in our tests of three dioxides.", "r²SCAN can choose the wrong magnetic order, or give one to a crystal that really has none."], "caution": "The crystal's structure or ground state is in some doubt; see the notes after the results.", "structure": {"cell": {"a": 6.963, "c": 19.771}, "sites": [["Rb", "9d", 0.5, 0, 0.5], ["Y", "9e", 0.5, 0, 0], ["Np", "3a", 0, 0, 0], ["O", "6c", 0, 0, 0.2766], ["O", "18h", 0.1626, 0.8374, 0.0557]], "relaxed_in": "r²SCAN", "starting_structure": "a calculated one from the Alexandria database"}, "values": {"band_gap_eV": 3.24, "gap_type": "direct", "valence_top_at": "Γ", "conduction_bottom_at": "Γ", "least_direct_gap_eV": 3.24, "band_gap_with_spin_orbit_eV": null}, "ground_state": {"method": "r²SCAN", "program": "dft", "energy_above_hull_meV_per_atom": 37, "band_gap_eV": 1.39, "band_gap_with_spin_orbit_eV": 1.19, "magnetic_order": "ferromagnetic", "kind_of_order_is_decided_in_this_method": false}, "notes_on_the_results": {"notes": ["Both edges belong to the majority spin.", "HSE06 with spin–orbit coupling isn't set up here for magnets. The change that the coupling makes in r²SCAN would leave a gap of 3.04 eV, but what it does to this partly filled shell there needn't hold in HSE06.", "The remaining notes are on the crystal's structure and ground state.", "The magnetic order is undecided, since the lowest states are too close to rank with confidence."]}, "run_times": {"this_property": ["HSE06 single point with band energies, 2 runs (15 atoms, 3×3×3 k-mesh, bands at 5 k-points, spin-polarised): 93 s to 3.0 min each on 16 vCPUs.", "PBEsol+U single point, 2 runs (15 atoms, 16 k-points, spin-polarised): 14 to 15 s each on 4 vCPUs (Intel Xeon).", "PBEsol+U search for the lowest filling of the orbitals (15 atoms, 16 k-points, spin-polarised, light settings): 2.0 min on 4 vCPUs (Intel Xeon).", "Together these used 83 vCPU-minutes."]}}